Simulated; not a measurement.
{"material": "amorphous SiO₂/largely crystalline HfO₂ with an oxide layer of 75% Ac and 25% Pb", "family": "dipole layers between amorphous silica and largely crystalline hafnia", "design": {"dopant": "Pb", "codopant": "Ac", "share": 75}, "added_cations_1e14_per_cm2": {"Ac": 5.44, "Pb": 1.81}, "method": "Learned potentials made this structure. NEP89 quenched the two films, and PET-MAD relaxed them, and then, with every mass set to 25 u, melted the middle of the stack at 5000 K, held it at 3200 K for 4.5 ps, cooled it to 1400 K in 9 ps and then to 100 K, and relaxed it. r²SCAN at 500 eV (PAW, Γ point, dipole correction) then relaxed it for up to 12 steps, towards 0.12 eV/Å. Atoms tagged 0 stayed where the potentials put them, and those tagged 2 moved as one body. The undoped stacks' and crystalline oxides' values were calculated beforehand in the DFT code, with the same PAW files. A threshold shift is the vacuum step of a blank, which is the same stack with a layer of HfO₂, less this stack's.", "check_against_measurements": "This method missed its check: for six elements, differences between mean shifts were 0.32 V off, where 0.25 was allowed and predicting no change gives 0.44. That supports a large change's direction, and not its size. The other quantities are unchecked. No measured shift was compared for Ac. No measured shift was compared for Pb.", "limits": "There is no silicon channel, gate metal or fixed charge, and the layer was put at the interface by hand. The potentials have no explicit long-range electrostatics. PET-MAD's energies favour large dipoles more than r²SCAN's do, so it probably exaggerates differences between layers. The slab's free faces can set its gap. The melt's height is fixed by an assumed volume for each oxide, which the added thickness mostly repeats.", "note": "This is one small glass. Its step scatters from glass to glass by 0.6 to 1.2 V, depending on the layer, so only the mean of many is a prediction. A state's shares are as the DFT code divides it among the atoms, and another division would give other shares.", "zero_of_the_shifts": "The blank only adds HfO₂ to HfO₂, which should shift nothing, yet its vacuum step lies 0.26 ± 0.05 V from that of the stack with no layer, for an unknown cause. So the zero of these shifts is unsure by about that much, and those from the blank were mostly more negative than the measured ones.", "threshold_shift_of_all_cells_V": {"mean": -0.815, "standard_error": 0.072, "cells": 127, "mean_from_the_stack_with_no_layer": -0.549}, "r2SCAN": {"vacuum_step_hafnia_less_silica_eV": -0.645, "slab_gap_eV": 4.093, "highest_filled_state_shares": {"Si": 0.0, "O": 0.92, "Hf": 0.03, "Ac": 0.05, "Pb": 0.0}, "lowest_empty_state_shares": {"Si": 0.02, "O": 0.49, "Hf": 0.26, "Ac": 0.04, "Pb": 0.19}, "threshold_shift_V": -1.207, "largest_force_left_eV_per_angstrom": 0.247, "dopants": {"Ac": {"effective_coordination_number": 5.82, "oxygen_bond_angstrom": 2.548, "share_of_its_oxygens_on_Si": 0.24, "share_of_its_oxygens_on_Hf": 0.76}, "Pb": {"effective_coordination_number": 3.18, "oxygen_bond_angstrom": 2.361, "share_of_its_oxygens_on_Si": 0.62, "share_of_its_oxygens_on_Hf": 0.5}}, "Si_O_Si_bridges": 44, "oxygens_on_one_Si": 8, "O_O_bonds": 0}, "structure_from_the_learned_potentials": {"cell_angstrom": [10.5, 10.5, 30.0], "elements": "Si Si Si O O O O O Si O O O O O O O O O Si O Si O O O Si O O O O O Si O Si O O Si Si O Si Si Si O O O Si O O O Si O O Si O Si Si O O O O O O O O Si O O O Si Si O Si Si Hf O O Hf Hf O Hf O O O O O O Hf O Hf O Hf Hf O O Hf Hf O O O O Hf O O Hf O O O O Hf Hf Hf O Hf O O O O O Hf O O O O O Hf O Hf Hf O Hf O O O Hf O Hf O O O O O Hf O O O O Ac Pb Ac Ac O O Pb O O O O Ac O Ac O O Ac O", "tags": "1010001100100101101101001010101101011000111101100110110100011001010110001221222122211212222212121222111211211122111121211121212211112222212111211111111111111111111", "positions_angstrom": [[4.719, 8.787, 11.211], [5.356, 6.507, 5.958], [5.573, 1.59, 9.323], [4.18, 5.397, 5.797], [1.628, 4.806, 5.726], [1.114, 8.47, 7.892], [4.499, 2.047, 10.452], [5.301, 5.418, 12.618], [8.049, 5.33, 6.17], [6.78, 2.412, 8.623], [9.57, 0.928, 10.424], [6.089, 2.103, 6.106], [2.906, 4.525, 8.021], [8.755, 10.48, 16.034], [0.042, 10.028, 6.094], [8.334, 2.95, 11.31], [3.878, 7.553, 11.859], [6.75, 5.894, 5.365], [2.896, 5.598, 9.231], [5.926, 9.209, 12.204], [1.043, 8.726, 6.3], [5.424, 8.193, 9.874], [2.514, 9.02, 5.741], [9.442, 9.755, 8.426], [0.402, 1.606, 9.647], [4.476, 9.098, 7.644], [1.401, 9.571, 13.043], [7.927, 3.803, 6.678], [9.375, 8.967, 12.283], [8.487, 1.21, 6.875], [9.521, 3.948, 10.738], [1.858, 1.243, 10.25], [0.017, 8.71, 9.05], [10.362, 4.713, 11.939], [3.513, 2.834, 6.084], [8.063, 9.011, 15.691], [8.092, 1.308, 11.032], [0.571, 7.324, 5.64], [4.574, 1.642, 6.458], [4.758, 7.742, 8.478], [3.259, 1.149, 11.099], [6.728, 0.771, 10.265], [3.78, 10.078, 10.973], [3.149, 1.632, 12.611], [0.358, 5.767, 6.079], [0.156, 3.174, 9.912], [0.769, 9.11, 10.429], [5.62, 6.753, 7.541], [9.351, 6.058, 8.604], [1.504, 5.735, 10.097], [8.849, 5.016, 9.744], [4.083, 9.208, 6.064], [4.033, 5.279, 10.346], [1.156, 5.726, 11.693], [9.804, 0.37, 7.298], [9.645, 7.402, 9.421], [4.896, 7.964, 5.339], [0.142, 5.61, 7.699], [4.504, 1.344, 8.062], [5.589, 0.559, 14.147], [2.545, 5.373, 12.475], [0.369, 1.413, 8.002], [4.37, 0.25, 5.64], [4.009, 5.904, 11.862], [9.456, 5.36, 5.343], [0.634, 7.138, 12.285], [3.315, 7.041, 8.645], [0.456, 8.8, 12.021], [6.617, 10.247, 13.238], [8.207, 6.273, 7.49], [3.06, 4.377, 6.398], [7.349, 2.369, 7.087], [7.696, 4.364, 16.913], [9.919, 5.207, 24.605], [6.422, 8.014, 24.66], [8.106, 9.819, 20.663], [1.173, 9.165, 24.229], [9.921, 10.457, 24.606], [8.17, 3.914, 24.234], [3.979, 5.074, 15.254], [1.171, 7.695, 22.839], [1.169, 5.17, 22.647], [2.92, 5.207, 24.6], [9.873, 6.383, 20.922], [1.016, 9.661, 16.513], [2.921, 1.331, 23.13], [4.573, 6.283, 19.031], [8.173, 9.164, 24.234], [6.418, 2.764, 24.661], [6.42, 1.328, 23.136], [1.17, 3.915, 24.228], [8.168, 2.443, 22.847], [5.028, 4.017, 17.639], [2.922, 6.581, 23.13], [8.046, 5.467, 20.294], [4.679, 10.42, 22.648], [6.204, 9.094, 20.395], [2.922, 8.017, 24.656], [4.676, 5.171, 22.649], [4.671, 3.914, 24.231], [2.801, 7.034, 21.026], [1.057, 7.642, 18.535], [10.196, 0.333, 17.539], [8.172, 7.694, 22.844], [9.386, 4.086, 19.479], [2.989, 7.642, 16.596], [8.17, 5.168, 22.65], [2.6, 9.224, 17.782], [0.804, 7.645, 20.473], [3.428, 3.83, 16.553], [4.673, 7.695, 22.842], [9.919, 1.328, 23.133], [1.318, 10.491, 18.963], [7.451, 5.776, 18.37], [1.844, 3.103, 19.336], [6.429, 6.532, 21.034], [8.17, 10.418, 22.651], [8.249, 2.304, 19.81], [6.42, 5.205, 24.608], [8.351, 0.166, 18.876], [10.16, 1.868, 18.848], [0.233, 2.013, 16.505], [1.169, 10.42, 22.646], [0.264, 3.594, 17.984], [9.924, 8.016, 24.657], [4.824, 0.25, 20.429], [4.674, 9.165, 24.231], [1.169, 2.444, 22.839], [1.164, 1.468, 20.291], [3.817, 9.187, 19.516], [6.724, 1.095, 20.95], [9.893, 9.004, 20.626], [6.422, 6.578, 23.134], [4.671, 2.445, 22.841], [9.92, 6.58, 23.132], [6.421, 10.455, 24.609], [2.922, 10.457, 24.599], [7.732, 0.766, 12.555], [2.919, 2.767, 24.654], [7.587, 2.597, 17.957], [4.706, 7.537, 20.463], [3.084, 1.252, 21.019], [9.921, 2.766, 24.658], [9.734, 1.325, 21.082], [1.735, 4.737, 17.168], [6.055, 0.915, 16.898], [9.318, 1.945, 14.597], [4.546, 3.87, 20.003], [2.954, 0.168, 14.474], [4.924, 1.53, 18.985], [3.901, 10.235, 16.739], [8.41, 7.238, 13.064], [9.63, 4.716, 16.657], [7.432, 9.173, 14.167], [6.704, 5.303, 15.51], [3.886, 2.258, 15.486], [5.304, 6.785, 16.77], [9.094, 7.792, 15.487], [0.77, 6.84, 16.268], [7.432, 2.728, 15.349], [6.801, 8.853, 16.667], [5.509, 3.556, 13.965], [6.952, 3.778, 20.441]]}, "structure_after_r2SCAN": {"cell_angstrom": [10.5, 10.5, 30.0], "elements": "Si Si Si O O O O O Si O O O O O O O O O Si O Si O O O Si O O O O O Si O Si O O Si Si O Si Si Si O O O Si O O O Si O O Si O Si Si O O O O O O O O Si O O O Si Si O Si Si Hf O O Hf Hf O Hf O O O O O O Hf O Hf O Hf Hf O O Hf Hf O O O O Hf O O Hf O O O O Hf Hf Hf O Hf O O O O O Hf O O O O O Hf O Hf Hf O Hf O O O Hf O Hf O O O O O Hf O O O O Ac Pb Ac Ac O O Pb O O O O Ac O Ac O O Ac O", "tags": "1010001100100101101101001010101101011000111101100110110100011001010110001221222122211212222212121222111211211122111121211121212211112222212111211111111111111111111", "positions_angstrom": [[4.725, 8.714, 11.228], [5.356, 6.507, 5.958], [5.597, 1.543, 9.32], [4.18, 5.397, 5.797], [1.628, 4.806, 5.726], [1.114, 8.47, 7.892], [4.546, 1.957, 10.478], [5.166, 5.265, 12.754], [8.049, 5.33, 6.17], [6.78, 2.412, 8.623], [9.618, 0.894, 10.419], [6.089, 2.103, 6.106], [2.906, 4.525, 8.021], [9.13, 10.044, 15.864], [0.042, 10.028, 6.094], [8.321, 2.892, 11.234], [3.887, 7.48, 11.87], [6.75, 5.894, 5.365], [2.897, 5.596, 9.242], [6.017, 9.067, 12.116], [1.043, 8.726, 6.3], [5.419, 8.153, 9.866], [2.514, 9.02, 5.741], [9.442, 9.755, 8.426], [0.443, 1.589, 9.656], [4.476, 9.098, 7.644], [1.253, 9.62, 12.995], [7.927, 3.803, 6.678], [9.282, 8.922, 12.065], [8.487, 1.21, 6.875], [9.504, 3.909, 10.707], [1.903, 1.227, 10.246], [0.017, 8.71, 9.05], [10.314, 4.717, 11.899], [3.513, 2.834, 6.084], [8.328, 8.676, 15.465], [8.114, 1.235, 10.992], [0.571, 7.324, 5.64], [4.574, 1.642, 6.458], [4.758, 7.742, 8.478], [3.284, 1.087, 11.145], [6.778, 0.682, 10.171], [3.788, 10.01, 11.011], [3.165, 1.61, 12.639], [0.358, 5.767, 6.079], [0.175, 3.155, 9.911], [0.806, 9.1, 10.391], [5.62, 6.753, 7.541], [9.351, 6.058, 8.604], [1.486, 5.732, 10.069], [8.846, 4.984, 9.704], [4.083, 9.208, 6.064], [4.0, 5.24, 10.378], [1.104, 5.732, 11.653], [9.804, 0.37, 7.298], [9.639, 7.4, 9.411], [4.896, 7.964, 5.339], [0.142, 5.61, 7.699], [4.504, 1.344, 8.062], [5.529, 0.375, 14.01], [2.452, 5.356, 12.486], [0.369, 1.413, 8.002], [4.37, 0.25, 5.64], [3.963, 5.825, 11.922], [9.456, 5.36, 5.343], [0.587, 7.146, 12.22], [3.315, 7.041, 8.645], [0.377, 8.808, 11.964], [6.642, 10.124, 13.167], [8.207, 6.273, 7.49], [3.06, 4.377, 6.398], [7.349, 2.369, 7.087], [7.756, 3.658, 16.825], [10.433, 4.382, 24.409], [6.936, 7.189, 24.464], [8.569, 8.991, 20.472], [1.686, 8.34, 24.033], [10.435, 9.632, 24.41], [8.683, 3.089, 24.038], [4.282, 4.611, 15.479], [1.685, 6.87, 22.642], [1.683, 4.346, 22.451], [3.433, 4.382, 24.404], [10.398, 5.584, 20.747], [1.277, 8.911, 16.376], [3.435, 0.506, 22.934], [4.922, 5.482, 18.658], [8.686, 8.339, 24.037], [6.931, 1.939, 24.465], [6.934, 0.503, 22.94], [1.684, 3.09, 24.032], [8.682, 1.618, 22.651], [5.715, 3.143, 17.528], [3.435, 5.756, 22.934], [8.59, 4.691, 20.098], [5.193, 9.595, 22.452], [6.692, 8.231, 20.212], [3.435, 7.192, 24.46], [5.19, 4.346, 22.453], [5.185, 3.09, 24.035], [3.317, 6.212, 20.838], [1.473, 6.969, 18.38], [10.56, -0.314, 17.337], [8.685, 6.869, 22.648], [9.908, 3.373, 19.246], [3.275, 7.064, 16.346], [8.684, 4.343, 22.454], [2.95, 8.545, 17.621], [1.296, 6.884, 20.299], [3.789, 3.426, 16.887], [5.187, 6.87, 22.646], [10.432, 0.504, 22.937], [1.748, 9.809, 18.805], [7.961, 5.11, 18.253], [2.52, 2.407, 18.83], [6.839, 5.622, 20.82], [8.684, 9.594, 22.455], [8.808, 1.511, 19.594], [6.934, 4.38, 24.411], [8.967, -0.606, 18.763], [10.698, 1.227, 18.601], [0.777, 1.287, 16.206], [1.683, 9.595, 22.45], [0.573, 2.935, 17.574], [10.438, 7.192, 24.46], [5.311, -0.615, 20.253], [5.188, 8.34, 24.035], [1.682, 1.619, 22.643], [1.732, 0.88, 19.976], [4.311, 8.377, 19.257], [7.235, 0.256, 20.776], [10.348, 8.18, 20.565], [6.936, 5.754, 22.938], [5.185, 1.62, 22.645], [10.434, 5.755, 22.936], [6.935, 9.63, 24.413], [3.436, 9.632, 24.403], [7.71, 0.704, 12.491], [3.432, 1.942, 24.458], [8.16, 1.787, 17.759], [5.173, 6.662, 20.143], [3.578, 0.497, 20.824], [10.435, 1.942, 24.462], [10.352, 0.659, 20.874], [1.9, 4.262, 16.963], [6.207, 0.463, 16.646], [9.519, 1.744, 14.539], [5.193, 3.025, 20.004], [2.717, 0.135, 14.612], [5.426, 0.743, 18.926], [4.069, 9.697, 16.53], [8.361, 7.118, 12.766], [9.76, 3.719, 16.262], [7.496, 9.069, 14.081], [7.003, 4.783, 15.39], [4.002, 1.947, 15.684], [5.656, 6.423, 16.421], [9.256, 7.424, 15.033], [1.058, 6.339, 15.985], [7.488, 2.182, 15.211], [7.156, 8.448, 16.535], [5.502, 3.179, 13.929], [7.548, 2.958, 20.29]]}, "run_times": ["melt and quench of 2 cells with the learned potential PET-MAD, 64 runs (163 atoms): 2,033 to 6,212 s each on 4 vCPUs (AMD EPYC, Intel Xeon).", "r²SCAN relaxation, 128 runs (163 atoms): 341 to 1,994 s each on 16 vCPUs (AMD EPYC, Intel Xeon).", "HSE06 single point, 4 runs (163 atoms): 802 to 1,280 s each on 16 vCPUs (AMD EPYC, Intel Xeon)."]}